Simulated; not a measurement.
{"formula": "Cs2U3Se8", "space_group": "C2/m", "property": "magnetic ground state among collinear orders", "method": {"name": "r²SCAN+rVV10", "program": "dft", "known_error": "On compounds of Ce, Yb and the actinides in our tests, it told rightly whether a magnet has a net moment or is an antiferromagnet in 29 of 41, and gave moments to 30 of 43 that have no magnetic order. Its competing phases and elements may have used any of our builds. Put on one zero, their energies agreed within 0.13 meV per atom in nine of ten, but about one magnetic run in fifty ended in another state."}, "notes": ["The moments are spins alone, and a site's is that within a sphere whose radius is about 0.4 of its atom's shortest bond.", "A label such as U1 counts that element's sites, in the structure's order.", "The values with spin–orbit coupling rest on a further run, with no atom moved and the spins started along c. All the others leave it out. A small change in an actinide's spin doesn't show that the coupling matters little.", "A partly filled 5f shell has several states in r²SCAN, and a calculation can end in one that is up to 0.1 eV per atom above the lowest, with another gap and another ranking of the magnetic orders.", "The moments on uranium are the spins alone, without the orbital moment, which opposes the spin and is usually as large or larger. The real moments on uranium, and their order, may be quite different, or they may vanish.", "The fillings of the 5f orbitals in these states weren't compared, so some of the difference between them may not be a coupling of the spins.", "r²SCAN puts the filled 5f levels of uranium too high and the empty ones too low, so the real gap may be much wider than r²SCAN's.", "The ground state's two gaps alone don't show whether spin–orbit coupling has inverted the bands."], "caution": "Some of these results are doubtful; see the notes after them.", "structure": {"cell": {"a": 17.098, "b": 8.382, "c": 7.209, "beta": 107.27}, "sites": [["Cs", "4i", 0.2644, 0, 0.8311], ["U", "2a", 0, 0, 0], ["U", "4h", 0, 0.2585, 0.5], ["Se", "4i", 0.0917, 0, 0.3944], ["Se", "4i", 0.3985, 0, 0.5372], ["Se", "8j", 0.0892, 0.2289, 0.887]], "relaxed_in": "r²SCAN+rVV10", "starting_structure": "a calculated one from the Alexandria database"}, "values": {"magnetic_order": "ferrimagnetic", "kind_of_order_is_decided_in_this_method": true, "net_moment_μB_per_formula_unit": 2.0, "magnetisation_T": 0.047, "site_moments_μB": {"U1": -1.36, "U2": 1.68, "Se2": -0.08}, "with_spin_orbit": {"sizes_of_spin_moments_μB": {"U": {"from": 1.22, "to": 1.55}}, "net_spin_moment_μB_per_formula_unit": 1.87}, "without_it_on_the_same_k_points": {"sizes_of_spin_moments_μB": {"U": {"from": 1.36, "to": 1.68}}, "net_spin_moment_μB_per_formula_unit": 2.0}}, "ground_state": {"method": "r²SCAN+rVV10", "program": "dft", "energy_above_hull_meV_per_atom": 63}, "notes_on_the_results": {"notes": ["By their coarse meshes of k-points, the list's energies can be several meV off.", "Spins are parallel out to 4.05 Å, and opposed in all of the U1–U2 pairs at 4.21 Å and in none of the U2–U2 pairs at 4.33 Å.", "This is the lowest state found from 13 collinear starts. The list's distances and energies, per U, are from rougher runs with fewer k-points, on the structure relaxed from parallel spins. With the two compared states relaxed and with the full k-points, this state lies 25 meV per U below parallel spins. The order that is lowest in the list has no final run to set against this one, so the pattern of the opposed spins is in doubt. The list leaves out further states, from −3.6 up.", "This order ends lower than in the list, after a relaxation that shifts atoms by up to 0.09 Å."]}}